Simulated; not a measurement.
{"formula": "AgMgSnSe4", "space_group": "Imma", "property": "orbital make-up of the electronic states", "method": {"name": "r²SCAN+rVV10, with Löwdin's projections of the states", "program": "our DFT code", "known_error": "In our tests on 61 crystals, our DFT code and VASP agreed within 0.05 eV on a centre and 1 point on a share nine times in ten, but another choice of orbitals often changes a share by 10 to 60% of itself, and typically moves a centre by 0.1 eV, or by 0.3 for an early metal's d and 0.7 for a metal's p."}, "notes": ["Our DFT code projects the states on free atoms' orbitals, made orthogonal by Löwdin's method, and our own script averages over energy, so counts and shares are approximate.", "A shell's centre is the mean energy of the middle 80% of its filled states, over all its element's atoms, and its marks are the means around their 10% and 90% points. Its count includes its share of the bonds, so a formally empty shell has one too.", "Energies are from the Fermi level, and states are counted down to −12 eV, or −17 for Sn 5s, Sn 5p and Se 4p. A shell may have gaps between its marks, so its centre is a mean and needn't be a level. Weight in a distant band can pull a mark far out, and the centre too.", "Densities of states are of both spins, and are converged to about 5%, except beside narrow peaks and in dips. Those at the Fermi level are averaged over about 0.1 eV, so beside a steep edge they take in its tail.", "The rest of the states lies in shells that aren't named, such as most elements' outer s, or in no orbital, as between the atoms. Most metals' empty p shells aren't projected on, so their neighbours' counts and shares take in part of that weight.", "These states are calculated without spin–orbit coupling, which would split Se 4p and Sn 5p."], "values": {"filled_shells": {"Ag 4d": {"electrons_per_atom": 9.7, "centre_eV": -3.82, "lower_mark_eV": -4.7, "upper_mark_eV": -2.1}, "Sn 5s": {"electrons_per_atom": 1.3, "centre_eV": -7.68, "lower_mark_eV": -13.3, "upper_mark_eV": -5.1}, "Sn 5p": {"electrons_per_atom": 2.1, "centre_eV": null, "lower_mark_eV": null, "upper_mark_eV": -1.9}, "Se 4p": {"electrons_per_atom": 4.7, "centre_eV": -2.27, "lower_mark_eV": -5.0, "upper_mark_eV": -0.5}}, "states_at_the_fermi_level_per_eV_per_atom": 0.35, "mean_states_per_eV_per_atom_in_ranges_from_the_fermi_level": {"−1.5 to 0 eV": 0.82, "−0.3 to 0 eV": 0.47, "0 to 0.3 eV": 0.31, "0 to 1.5 eV": 0.15}, "shares_at_the_fermi_level_percent": {"Se 4p": 78, "Ag 4d": 14, "Sn 5p": 1, "Sn 5s": 1, "the rest": 6}, "states_at_the_fermi_level_per_eV_per_atom_of_its_element": {"Ag 4d": 0.35, "Sn 5s": 0.016, "Sn 5p": 0.033, "Se 4p": 0.47}}, "structure": {"cell": {"a": 8.271, "b": 8.359, "c": 9.645}, "sites": [["Ag", "4e", 0, 0.25, 0.5918], ["Mg", "4a", 0, 0, 0], ["Sn", "4c", 0.25, 0.25, 0.25], ["Se", "8h", 0, 0.033, 0.2775], ["Se", "8i", 0.2033, 0.25, -0.0223]], "relaxed_in": "r²SCAN+rVV10", "starting_structure": "a calculated one from the Alexandria database"}, "ground_state": {"method": "r²SCAN+rVV10", "program": "our DFT code", "energy_above_hull_meV_per_atom": 98, "magnetic_order": "none"}, "notes_on_the_results": {"notes": ["Part of Sn 5p lies far down, among the s bands, which pull its lower mark down to −12.8 eV, and can pull its centre too, which comes out at −5.37 eV, so neither is given as a value.", "Within 1.5 eV of the Fermi level the density of states, per eV and atom and averaged over about 0.1 eV, is highest (1.14) at −1.15 eV. It stays above half of that from −1.88 to −0.23 eV, which reaches beyond those 1.5 eV. Within 1.5 eV of the Fermi level it is lowest (0.029) at +0.65 eV."]}, "run_times": {"this_property": ["Our DFT code, r²SCAN+rVV10 single point with density of states (14 atoms, 6×6×6 k-mesh, 11×11×11 k-mesh for the density of states): 61 s on 16 vCPUs (AMD EPYC)."]}}